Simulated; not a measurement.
{"formula": "C10H14", "space_group": "P2_1/c", "property": "refractive index and optical absorption", "method": {"name": "r²SCAN+rVV10 by independent particles, moved to HSE06's gap, without excitons, local fields, phonons or spin–orbit coupling", "program": "dft", "known_error": "In our tests on three crystals of molecules or rare-gas atoms the refractive index was 6 to 9% too high, partly because their relaxed cells are denser than the measured ones."}, "notes": ["Local fields, which are strong in a molecule or a molecular ion, would lower the index most along its bonds, and can halve the birefringence.", "The onsets rest on HSE06's gap, which is too narrow in such crystals, and leave out excitons, which lower a real edge and so take back much of that error, or reverse it. In our two tests, that gap lay 0.3 and 0.4 eV above the measured edge of absorption.", "The remaining notes are on the crystal's structure and ground state.", "In a crystal of molecules, the gap in r²SCAN+rVV10 was typically 35 to 45% narrower than by G₀W₀ in our tests."], "values": {"refractive_index_at_long_wavelengths": 1.69, "electronic_permittivity": 2.87, "refractive_index_at_589_nm": 1.73, "refractive_index_at_589_nm_by_polarisation": {"at 34° from a": 1.59, "along b": 1.75, "at 55° from c": 1.83}, "birefringence_at_long_wavelengths": 0.216, "birefringence_at_589_nm": 0.243, "abbe_number": 29, "onset_of_direct_absorption_at_1_per_μm_eV": 4.89, "onset_above_band_gap_eV": 0.01, "onset_of_direct_absorption_at_10_per_μm_eV": 5.41, "direct_absorption_at_589_nm_per_μm": 0, "efficiency_of_an_ideal_solar_cell_0.5_μm_thick_by_direct_absorption_percent": 0.0}, "structure": {"cell": {"a": 8.532, "b": 5.988, "c": 8.374, "beta": 110.53}, "sites": [["C", "4e", -0.0049, 0.1985, 0.4138], ["C", "4e", 0.134, 0.5445, 0.1537], ["C", "4e", 0.127, 0.1542, 0.5644], ["C", "4e", 0.2742, 0.592, 0.3189], ["C", "4e", 0.3903, 0.7216, 0.8032], ["H", "4e", -0.0074, 0.1457, 0.8468], ["H", "4e", 0.221, 0.6399, 0.4156], ["H", "4e", 0.2258, 0.2768, 0.6141], ["H", "4e", 0.3462, 0.0609, 0.8642], ["H", "4e", 0.3212, 0.5653, 0.7659], ["H", "4e", 0.445, 0.7373, 0.2068], ["H", "4e", 0.4924, 0.6924, 0.9239]], "relaxed_in": "r²SCAN+rVV10", "starting_structure": "a measured one from the Crystallography Open Database"}, "ground_state": {"method": "r²SCAN+rVV10", "program": "dft", "energy_above_hull_meV_per_atom": 83, "magnetic_order": "none"}, "notes_on_the_results": {"notes": ["Every transition is moved up by 0.78 eV, which makes the least direct gap 4.88 eV, as in HSE06. That is also its band gap.", "The transition across r²SCAN+rVV10's least direct gap, at Γ, is allowed: its Kane energy 2|p|²/m is 1.08 eV, as a mean over polarisations.", "Some polarisation reaches 1 per μm at 4.88 eV, and at 5.42 eV all of them do, a spread of 0.53 eV. The first polarisation lies along b and the last at 30° from c, 90° apart.", "Up to 12 eV, the mean ε₂, smoothed by 0.1 eV, has peaks of 6.0 at 5.9 eV and 0.52 at 7.8 eV.", "The remaining notes are on the crystal's structure and ground state.", "Its volume ends 11% smaller and its cell's c ends 7% shorter than in the measured structure from which it began. The calculation leaves out thermal and zero-point expansion."]}, "run_times": {"this_property": ["HSE06 single point with band energies (48 atoms, 18 k-points, bands at 6 k-points): 17 s on 16 vCPUs (AMD EPYC).", "r²SCAN+rVV10 single point with independent-particle optics (48 atoms, 48 k-points, 159 bands, k·p interpolation between the k-points): 21 s on 16 vCPUs (AMD EPYC).", "r²SCAN+rVV10 single point with independent-particle optics (48 atoms, 48 k-points, 1 k-point for the optics, 69 empty bands): 23 s on 16 vCPUs (AMD EPYC).", "Together these used 16 vCPU-minutes."]}}